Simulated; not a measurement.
{"formula": "La2Zn2I", "space_group": "R-3m", "property": "magnetic ground state among collinear orders", "method": {"name": "r²SCAN+rVV10", "program": "dft", "known_error": "On metals with no moment on V to Ni or in an f shell in our tests, it told rightly whether a magnet has a net moment or is an antiferromagnet in 4 of 7, gave moments to 7 of 18 that have no magnetic order, and made weak magnets' moments several times too large. Its competing phases and elements may have used any of our builds. Put on one zero, their energies agreed within 0.13 meV per atom in nine of ten, but about one magnetic run in fifty ended in another state."}, "notes": ["The moments are spins alone, and a site's is that within a sphere whose radius is about 0.4 of its atom's shortest bond.", "The values with spin–orbit coupling rest on a further run, with no atom moved and the spins started along c. All the others leave it out."], "caution": "Some of these results are doubtful; see the notes after them.", "values": {"magnetic_order": "antiferromagnetic", "kind_of_order_is_decided_in_this_method": true, "net_moment_μB_per_formula_unit": 0.0, "site_moments_μB": {"La": [0.15, -0.15], "Zn": [0.01, -0.01]}, "with_spin_orbit": {"sizes_of_spin_moments_μB": {"La": 0.16}}, "without_it_on_the_same_k_points": {"sizes_of_spin_moments_μB": {"La": 0.16}}, "list_of_orders": [{"order": "the ground state's order (spins opposed in none of the La–La pairs at 4.40 Å, all at 5.28 Å and all at 6.87 Å)", "energy_meV_per_magnetic_atom": -1.6}, {"order": "parallel spins", "energy_meV_per_magnetic_atom": 0}, {"order": "spins opposed in none of the La–La pairs at 4.40 Å and all at 5.28 Å", "energy_meV_per_magnetic_atom": 17.0}, {"order": "spins opposed in 2/3 of the La–La pairs at 4.40 Å, 2/3 at 5.28 Å and none at 6.87 Å", "energy_meV_per_magnetic_atom": 18.2}]}, "structure": {"cell": {"a": 4.403, "c": 25.252}, "sites": [["La", "6c", 0, 0, 0.425], ["Zn", "6c", 0, 0, 0.1707], ["I", "3a", 0, 0, 0]], "relaxed_in": "r²SCAN+rVV10", "starting_structure": "a calculated one from the Alexandria database"}, "ground_state": {"method": "r²SCAN+rVV10", "program": "dft", "energy_above_hull_meV_per_atom": 0}, "notes_on_the_results": {"notes": ["By their coarse meshes of k-points, the list's energies can be several meV off.", "An estimate puts this formula's other structure higher. It rests on a stored DFT result in the DFT code's r²SCAN+rVV10.", "Spins are parallel out to 4.40 Å, and opposed in all of the La–La pairs at 5.28 Å and in none at 5.81 Å. The pairs that I bridges at over 140° are La–I–La at 6.87 Å (180°), all opposed. Each spin is spread over several atoms or lies between them. The spin density's absolute value adds up to 1.01 μB per formula unit, and the moments within atomic spheres, without their signs, to 0.33. The state that counts as parallel spins has a net moment of 1.05 μB per formula unit. DFT often gives a metal weak moments that the real one lacks, so this one's may not be real.", "This is the lowest state found from 16 collinear starts. The list's distances and energies, per La, are from rougher runs with fewer k-points, on the structure relaxed from parallel spins. With the full k-points, and relaxed only where that promised a gain, this state lies 5.0 meV per La below parallel spins. Relaxing this order promised next to no gain, so its structure is the one to which the parallel start relaxed. Most of the moment lies outside the spheres of the atoms that count as magnetic, so these energies aren't couplings between those atoms' spins. The list leaves out the starts that lost their opposed spins, or that were compared only on other k-points, and some higher states. On the structure relaxed from parallel spins, this order lies 5.0 meV per La below them with the full k-points, and 5.2 below them with a finer mesh."]}}